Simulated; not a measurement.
{"formula": "VMn3Ga2C2", "space_group": "P3m1", "property": "magnetic ground state among collinear orders", "method": {"name": "r²SCAN", "program": "dft", "known_error": "On metals of V to Ni other than oxides and halides in our tests, it told rightly whether a magnet has a net moment or is an antiferromagnet in 82 of 96, made strong magnets' net moments 14% too large on average, and gave moments to 13 of 22 that have no magnetic order. Its competing phases and elements may have used any of our builds. Put on one zero, their energies agreed within 0.13 meV per atom in nine of ten, but about one magnetic run in fifty ended in another state."}, "notes": ["The moments are spins alone, and a site's is that within a sphere whose radius is about 0.4 of its atom's shortest bond.", "A label such as Mn1 counts that element's sites, in the structure's order.", "Plain r²SCAN's moments in the antiferromagnetic metals that we tested were about right where the measured ones are large, but 1 to 2 μB too high where those are about 2 μB or less. Plain r²SCAN also gives moments, small or large, to many metals that have no magnetic order."], "caution": "Some of these results are doubtful; see the notes after them.", "structure": {"cell": {"a": 2.91, "c": 12.57}, "sites": [["V", "1a", 0, 0, 0], ["Mn", "1a", 0, 0, 0.3311], ["Mn", "1b", "1/3", "2/3", 0.4995], ["Mn", "1b", "1/3", "2/3", 0.827], ["Ga", "1a", 0, 0, 0.6636], ["Ga", "1b", "1/3", "2/3", 0.1658], ["C", "1c", "2/3", "1/3", 0.4154], ["C", "1c", "2/3", "1/3", 0.9133]], "relaxed_in": "r²SCAN", "starting_structure": "a calculated one from the Open Quantum Materials Database"}, "values": {"magnetic_order": "antiferromagnetic", "kind_of_order_is_decided_in_this_method": false, "net_moment_μB_per_formula_unit": 0.0, "site_moments_μB": {"V": [0.22, -0.22], "Mn1": [2.43, -2.43], "Mn2": [2.42, -2.42], "Mn3": [2.56, -2.56], "Ga2": [0.06, -0.06], "C1": [0.28, -0.28], "C2": [0.13, -0.13]}, "list_of_orders": [{"order": "the ground state's order (spins opposed in none of the Mn1–Mn2 pairs at 2.71 Å, all of the Mn2–Mn3 pairs at 4.10 Å and none of the Mn1–Mn3 pairs at 6.57 Å)", "energy_meV_per_magnetic_atom": -21}, {"order": "spins opposed in none of the Mn1–Mn2 pairs at 2.71 Å, all of the Mn2–Mn3 pairs at 4.10 Å and all of the Mn1–Mn3 pairs at 6.57 Å", "energy_meV_per_magnetic_atom": -18.2}, {"order": "parallel spins", "energy_meV_per_magnetic_atom": 0}, {"order": "spins opposed in all of the Mn1–Mn2 pairs at 2.71 Å, all of the Mn2–Mn3 pairs at 4.10 Å and none of the Mn1–Mn3 pairs at 6.57 Å", "energy_meV_per_magnetic_atom": 55}]}, "ground_state": {"method": "r²SCAN", "program": "dft", "energy_above_hull_meV_per_atom": 26}, "notes_on_the_results": {"notes": ["By their coarse meshes of k-points, the list's energies can be several meV off.", "The magnetic order is undecided, since the lowest states are too close to rank with confidence. One of them has a net moment of 2.2 μB per formula unit, and the values are for another. Spins are parallel out to 3.97 Å, and opposed in all of the Mn2–Mn3 pairs at 4.12 Å and in none of the Mn1–Mn2 pairs at 4.92 Å. The spins form (001) layers 2.1 to 6.3 Å apart, three up and three down.", "This is the lowest state found from 22 collinear starts. The list's distances and energies, per Mn, are from rougher runs with fewer k-points, on the structure relaxed from parallel spins. With the two compared states relaxed and with the full k-points, this state lies 22 meV per Mn below parallel spins. The list leaves out further states, from +2.1 up."]}}